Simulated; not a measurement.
{"formula": "ZnMn2O4", "space_group": "I4_1/a", "property": "electronic permittivity and Born charges", "method": {"name": "HSE06 perturbation theory, with the ions held, on the structure from r²SCAN+U (U = 1.7 eV on Mn), in its magnetic order", "program": "dft", "known_error": "In our tests of HSE06 on 15 magnetic insulators, beside four in which it gave no value or didn't finish, the electronic permittivity was typically 6% from the measured one, and no crystal's mean error was much over 10%, except in two compounds of Eu, whose values were 20 and 51% too high."}, "notes": ["The indices and the reflectance, at normal incidence, hold well below the gap and above the vibrations, and the polarisability is by Clausius and Mossotti's relation. A single permittivity is a mean over directions, and the single index and the reflectance follow from the mean electronic permittivity. The principal indices are listed lowest first, and the birefringence is their spread.", "Tensors have x along a and y in the plane of a and b, and a Born tensor is that of the atom at its site's listed position, with a row for each direction of the field.", "The structure's stability wasn't tested in HSE06.", "The remaining notes are on the crystal's structure and ground state.", "A real form can lie above another if it is made at high pressure or temperature. DFT can also misrank two forms, as r²SCAN puts rutile above anatase, and hcp Co above bcc.", "In our tests on oxides, the gap in r²SCAN with a U missed measured ones by 0.5 eV on average, and was about as often too wide as too narrow.", "r²SCAN+U can choose the wrong magnetic order, or give one to a crystal that really has none."], "caution": "Some of these results are doubtful; see the notes after them.", "values": {"electronic_permittivity": 4.71, "refractive_index": 2.17, "principal_refractive_indices": [2.105, 2.105, 2.292], "birefringence": 0.187, "reflectance_below_the_gap": 0.136, "electronic_polarisability_Å3_per_formula_unit": 9.9, "electronic_permittivity_tensor": [[4.43, 0, 0], [0, 4.43, 0], [0, 0, 5.25]], "born_charges_e": [{"site": "Zn", "mean": 2.41, "tensor": [[2.33, 0.06, 0], [-0.06, 2.33, 0], [0, 0, 2.56]]}, {"site": "Mn", "mean": 3.09, "tensor": [[2.6, -0.4, 0.35], [-0.32, 3.15, 0.89], [-0.1, 1.07, 3.5]]}, {"site": "O", "mean": -2.15, "tensor": [[-1.91, -0.28, -0.17], [-0.29, -2.14, -0.06], [-0.13, -0.03, -2.39]]}]}, "measured": ["Measured on ZnMn2O4 (hetaerolite, I41/amd): refractive index 2.1 (at 589 nm, along c).", "Measured on ZnMn2O4 (hetaerolite, I41/amd): refractive index 2.14 (at 589 nm, along c).", "Measured on ZnMn2O4 (hetaerolite, I41/amd): refractive index 2.35 (at 589 nm, in the basal plane)."], "structure": {"origin_choice": 2, "cell": {"a": 6.097, "c": 8.07}, "sites": [["Zn", "4a", 0, 0.25, 0.125], ["Mn", "8d", 0, 0, 0.5], ["O", "16f", 0.025, 0.0162, 0.7359]], "relaxed_in": "r²SCAN+U (U = 1.7 eV on Mn)", "starting_structure": "a calculated one from the Materials Project"}, "ground_state": {"method": "r²SCAN+U", "program": "dft", "energy_above_hull_meV_per_atom": 19, "magnetic_order": "antiferromagnetic"}, "notes_on_the_results": {"notes": ["Where the gap without exact exchange is narrow or closed, as it is here, HSE06's electronic permittivity can be far off.", "The remaining notes are on the crystal's structure and ground state.", "The crystal lies 19 meV per atom above another structure of this formula, a measured one (COD 9012842) in space group I4_1/amd."]}, "run_times": {"this_property": ["HSE06 single point (14 atoms, 4×4×4 k-mesh, spin-polarised): 3.6 min on 16 vCPUs (Intel Xeon).", "HSE06 DFPT permittivity and Born charges with their ground state (14 atoms, 4×4×4 k-mesh, further k-points of its own for the field's response, spin-polarised): 5.5 min on 32 vCPUs (Intel Xeon).", "Together these used 3.9 vCPU-hours."]}}